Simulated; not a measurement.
{"material": "amorphous SiO₂/largely crystalline HfO₂ with an oxide layer of 75% Pm and 25% Eu", "family": "dipole layers between amorphous silica and largely crystalline hafnia", "design": {"dopant": "Eu", "codopant": "Pm", "share": 75}, "added_cations_1e14_per_cm2": {"Eu": 1.81, "Pm": 5.44}, "method": "Learned potentials made this structure. NEP89 quenched the two films, and PET-MAD relaxed them, and then, with every mass set to 25 u, melted the middle of the stack at 5000 K, held it at 3200 K for 4.5 ps, cooled it to 1400 K in 9 ps and then to 100 K, and relaxed it. r²SCAN in VASP at 420 eV (PAW, Γ point, dipole correction) then relaxed it for up to 12 steps, towards 0.12 eV/Å. Atoms tagged 0 stayed where the potentials put them, and those tagged 2 moved as one body. A threshold shift is the vacuum step of a blank, which is the same stack with a layer of HfO₂, less this stack's. The learned potential is poor for open 4f shells, so it melted Y in place of Eu, and only the DFT relaxation tells the two apart. There Eu is trivalent, with its 4f electrons held in the core, so their levels are left out of the gap. The learned potential is poor for open 4f shells, so it melted La in place of Pm, and only the DFT relaxation tells the two apart. There Pm is trivalent, with its 4f electrons held in the core, so their levels are left out of the gap. Our DFT code has no PAW file of Eu, Gd or Yb with 4f in the core, so VASP calculated these cells. The undoped ones are our DFT code's.", "check_against_measurements": "This method missed its check: for six elements, differences between mean shifts were 0.32 V off, where 0.25 was allowed and predicting no change gives 0.44. That supports a large change's direction, and not its size. The other quantities are unchecked. No measured shift was compared for Eu. No measured shift was compared for Pm.", "limits": "There is no silicon channel, gate metal or fixed charge, and the layer was put at the interface by hand. The potentials have no explicit long-range electrostatics. PET-MAD's energies favour large dipoles more than r²SCAN's do, so it probably exaggerates differences between layers. The slab's free faces can set its gap. The melt's height is fixed by an assumed volume for each oxide, which the added thickness mostly repeats.", "note": "This is one small glass. Its step scatters from glass to glass by 0.6 to 1.2 V, depending on the layer, so only the mean of many is a prediction. A state's shares are of its weight inside VASP's PAW spheres, and another division would give other shares.", "caution": "Some of these results are doubtful; see the notes after them.", "zero_of_the_shifts": "The blank only adds HfO₂ to HfO₂, which should shift nothing, yet its vacuum step lies 0.26 ± 0.05 V from that of the stack with no layer, for an unknown cause. So the zero of these shifts is unsure by about that much, and those from the blank were mostly more negative than the measured ones.", "threshold_shift_of_all_cells_V": {"mean": -0.5, "standard_error": 0.063, "cells": 128, "mean_from_the_stack_with_no_layer": -0.236}, "r2SCAN": {"vacuum_step_hafnia_less_silica_eV": -0.757, "slab_gap_eV": 4.328, "highest_filled_state_shares": {"Si": 0.0, "O": 0.89, "Hf": 0.02, "Pm": 0.07, "Eu": 0.01}, "lowest_empty_state_shares": {"Si": 0.02, "O": 0.19, "Hf": 0.55, "Pm": 0.2, "Eu": 0.04}, "threshold_shift_V": -0.616, "largest_force_left_eV_per_angstrom": 0.786, "dopants": {"Eu": {"effective_coordination_number": 5.68, "oxygen_bond_angstrom": 2.333, "share_of_its_oxygens_on_Si": 0.4, "share_of_its_oxygens_on_Hf": 0.3}, "Pm": {"effective_coordination_number": 5.35, "oxygen_bond_angstrom": 2.345, "share_of_its_oxygens_on_Si": 0.21, "share_of_its_oxygens_on_Hf": 0.71}}, "Si_O_Si_bridges": 42, "oxygens_on_one_Si": 12, "O_O_bonds": 0}, "structure_from_the_learned_potentials": {"cell_angstrom": [10.5, 10.5, 29.0], "elements": "Si Si Si O Si O Si O O O O Si Si Si Si O O Si O Si Si O O Si O Si O O Si O O Si O Si O Si Si O Si Si Si O O O O O O O O Si O O O O Si O O O O O O O O O O O O O O O O O O Hf Hf O O O O O O O O O Hf O O O O O O O O Hf O O O Hf O Hf O O Hf O Hf Hf Hf O O O Hf O O Hf Hf O O Hf O O Hf Hf O O O Hf Hf O O Hf Hf O Hf O O O O Hf Hf O O Hf O O O Pm O Eu Pm O O O Eu Pm O Pm Pm O Pm O O O O O", "tags": "10111100011101110101110110100110100001000111000001010100100100000101011121111211211122212221211122121122112222222211222211212111121121211212122111111111111111111111", "positions_angstrom": [[4.317, 8.559, 13.159], [4.583, 10.281, 6.074], [6.362, 7.544, 11.005], [0.409, 1.807, 10.2], [2.343, 6.512, 13.551], [8.78, 3.723, 9.965], [7.96, 3.932, 8.46], [3.571, 0.845, 5.316], [2.392, 4.998, 7.578], [2.747, 8.112, 13.227], [5.835, 6.971, 9.573], [8.461, 9.776, 10.763], [2.43, 1.911, 5.833], [3.25, 0.949, 12.525], [4.753, 2.867, 10.528], [2.829, 0.713, 9.663], [4.439, 0.126, 7.677], [2.395, 4.964, 10.774], [9.932, 1.533, 7.332], [10.297, 3.287, 10.632], [1.349, 0.467, 10.236], [4.985, 7.914, 11.847], [4.771, 2.489, 8.855], [5.545, 8.415, 19.067], [7.294, 6.454, 11.68], [3.667, 1.329, 8.478], [3.009, 6.048, 9.733], [2.744, 3.464, 5.405], [8.448, 7.494, 6.631], [8.848, 10.35, 12.209], [4.418, 1.576, 11.543], [3.612, 7.319, 6.361], [5.274, 8.242, 14.436], [7.721, 10.218, 5.892], [0.664, 5.128, 5.712], [2.115, 6.365, 8.41], [6.062, 6.389, 8.1], [9.942, 3.368, 12.204], [2.249, 4.91, 5.953], [8.604, 1.15, 8.186], [9.87, 1.815, 5.728], [3.441, 3.757, 10.848], [0.753, 9.684, 9.379], [9.397, 8.459, 10.433], [9.361, 3.34, 5.391], [0.924, 1.578, 5.264], [7.606, 2.42, 8.001], [9.434, 7.773, 7.909], [8.337, 8.736, 5.59], [10.377, 8.252, 9.161], [4.711, 6.505, 7.239], [6.133, 3.518, 10.919], [7.852, 10.403, 7.505], [1.859, 0.265, 11.818], [9.651, 4.77, 6.135], [9.295, 4.494, 7.707], [0.806, 6.94, 9.216], [6.132, 10.405, 5.547], [3.072, 6.178, 5.305], [3.651, 6.019, 14.348], [4.128, 8.732, 5.775], [7.008, 7.414, 7.325], [8.808, 6.131, 5.8], [6.715, 4.896, 8.089], [2.352, 7.602, 7.371], [2.162, 5.634, 12.209], [8.712, 0.802, 5.149], [4.178, 10.214, 13.19], [2.51, 1.845, 7.46], [8.651, 0.528, 9.701], [6.97, 9.102, 10.836], [0.963, 4.354, 10.247], [8.475, 1.569, 23.778], [2.796, 6.656, 19.668], [8.205, 10.226, 19.787], [0.073, 8.486, 16.267], [4.516, 8.975, 20.179], [8.445, 3.32, 21.823], [9.443, 4.911, 20.202], [0.441, 0.558, 14.725], [0.79, 8.555, 23.851], [6.105, 9.508, 17.977], [7.104, 5.17, 19.296], [1.782, 5.01, 20.025], [4.599, 5.057, 22.307], [8.478, 8.561, 23.787], [8.442, 10.308, 21.831], [3.857, 0.068, 17.969], [5.719, 3.31, 22.011], [3.229, 1.562, 23.79], [8.448, 6.819, 21.822], [4.177, 1.624, 20.147], [0.475, 6.814, 22.022], [2.906, 3.399, 19.813], [8.221, 9.107, 14.506], [9.639, 8.513, 20.137], [3.231, 8.552, 23.778], [7.189, 6.81, 23.404], [1.625, 1.787, 19.631], [9.855, 5.065, 22.309], [4.33, 1.75, 16.148], [5.016, 4.542, 16.08], [7.184, 3.315, 23.404], [3.196, 6.791, 21.83], [5.432, 5.097, 18.128], [2.875, 10.47, 19.675], [9.855, 8.56, 22.32], [3.19, 10.314, 21.833], [3.19, 3.302, 21.824], [3.229, 5.048, 23.784], [9.856, 1.563, 22.316], [0.788, 1.563, 23.846], [0.786, 5.063, 23.842], [7.186, 10.312, 23.412], [5.569, 6.216, 14.99], [1.53, 2.172, 16.835], [0.467, 3.313, 22.025], [1.94, 10.308, 23.421], [6.04, 8.558, 23.835], [0.468, 10.31, 22.038], [8.029, 3.214, 19.546], [3.277, 3.429, 16.103], [6.034, 5.061, 23.833], [9.584, 3.972, 15.276], [8.476, 5.069, 23.774], [8.493, 6.589, 19.736], [5.65, 1.094, 17.706], [6.994, 1.253, 19.42], [7.431, 2.416, 13.631], [1.938, 6.805, 23.414], [0.411, 8.44, 18.326], [1.321, 10.272, 18.096], [4.598, 1.562, 22.313], [6.302, 3.174, 18.041], [6.036, 1.568, 23.836], [9.481, 1.463, 20.14], [1.954, 8.53, 19.85], [4.607, 8.556, 22.311], [0.138, 1.498, 18.289], [5.714, 10.312, 22.027], [9.265, 10.26, 18.104], [1.939, 3.309, 23.412], [5.721, 6.807, 22.013], [4.418, 4.998, 20.101], [1.791, 4.233, 15.112], [6.89, 0.306, 13.632], [4.681, 7.093, 18.569], [7.641, 4.288, 12.214], [2.452, 0.172, 15.98], [9.182, 2.944, 17.981], [9.298, 7.031, 17.974], [2.722, 1.867, 13.736], [0.477, 2.711, 14.16], [7.492, 3.322, 15.738], [7.038, 8.19, 19.743], [10.379, 9.098, 13.798], [0.304, 5.741, 16.217], [6.905, 5.141, 14.128], [7.963, 8.696, 16.594], [3.464, 4.097, 17.967], [1.645, 6.842, 17.971], [0.891, 6.746, 14.209], [6.49, 6.491, 16.766], [6.909, 0.849, 16.177]]}, "structure_after_r2SCAN": {"cell_angstrom": [10.5, 10.5, 29.0], "elements": "Si Si Si O Si O Si O O O O Si Si Si Si O O Si O Si Si O O Si O Si O O Si O O Si O Si O Si Si O Si Si Si O O O O O O O O Si O O O O Si O O O O O O O O O O O O O O O O O O Hf Hf O O O O O O O O O Hf O O O O O O O O Hf O O O Hf O Hf O O Hf O Hf Hf Hf O O O Hf O O Hf Hf O O Hf O O Hf Hf O O O Hf Hf O O Hf Hf O Hf O O O O Hf Hf O O Hf O O O Pm O Eu Pm O O O Eu Pm O Pm Pm O Pm O O O O O", "tags": "10111100011101110101110110100110100001000111000001010100100100000101011121111211211122212221211122121122112222222211222211212111121121211212122111111111111111111111", "positions_angstrom": [[3.996, 8.374, 13.097], [4.583, 10.281, 6.074], [6.264, 7.557, 10.996], [0.348, 1.8, 10.09], [1.802, 6.36, 13.393], [8.734, 3.755, 9.93], [7.96, 3.932, 8.46], [3.571, 0.845, 5.316], [2.392, 4.998, 7.578], [2.467, 7.844, 13.064], [5.798, 6.837, 9.612], [8.276, 9.79, 10.66], [2.43, 1.911, 5.833], [3.117, 0.884, 12.518], [4.759, 2.767, 10.558], [2.813, 0.702, 9.641], [4.439, 0.126, 7.677], [2.362, 4.82, 10.699], [9.932, 1.533, 7.332], [10.218, 3.26, 10.563], [1.307, 0.483, 10.17], [4.882, 7.992, 11.806], [4.771, 2.489, 8.855], [4.5, 7.88, 18.472], [7.269, 6.616, 11.814], [3.667, 1.329, 8.478], [2.984, 5.972, 9.734], [2.744, 3.464, 5.405], [8.448, 7.494, 6.631], [8.398, 10.346, 12.144], [4.414, 1.454, 11.623], [3.612, 7.319, 6.361], [4.722, 7.789, 14.423], [7.721, 10.218, 5.892], [0.664, 5.128, 5.712], [2.115, 6.365, 8.41], [6.062, 6.389, 8.1], [9.789, 3.281, 12.098], [2.249, 4.91, 5.953], [8.604, 1.15, 8.186], [9.87, 1.815, 5.728], [3.39, 3.597, 10.786], [0.71, 9.703, 9.315], [9.358, 8.528, 10.454], [9.361, 3.34, 5.391], [0.924, 1.578, 5.264], [7.606, 2.42, 8.001], [9.434, 7.773, 7.909], [8.337, 8.736, 5.59], [10.353, 8.271, 9.17], [4.711, 6.505, 7.239], [6.147, 3.368, 10.969], [7.852, 10.403, 7.505], [1.784, 0.301, 11.737], [9.651, 4.77, 6.135], [9.295, 4.494, 7.707], [0.82, 6.981, 9.237], [6.132, 10.405, 5.547], [3.072, 6.178, 5.305], [2.608, 5.73, 14.659], [4.128, 8.732, 5.775], [7.008, 7.414, 7.325], [8.808, 6.131, 5.8], [6.715, 4.896, 8.089], [2.352, 7.602, 7.371], [2.169, 5.398, 12.165], [8.712, 0.802, 5.149], [3.872, 10.026, 13.2], [2.51, 1.845, 7.46], [8.618, 0.552, 9.687], [6.821, 9.062, 10.54], [0.909, 4.3, 10.172], [7.367, 0.981, 23.133], [1.732, 6.096, 19.028], [7.006, 9.572, 19.145], [-1.068, 7.943, 15.7], [3.435, 8.345, 19.597], [7.337, 2.732, 21.179], [8.41, 4.334, 19.578], [-0.032, -0.052, 14.022], [-0.317, 7.967, 23.207], [5.347, 9.085, 17.613], [6.02, 4.594, 18.912], [0.732, 4.452, 19.406], [3.492, 4.469, 21.663], [7.371, 7.974, 23.143], [7.334, 9.721, 21.187], [2.938, -0.853, 17.436], [4.612, 2.723, 21.367], [2.122, 0.974, 23.145], [7.34, 6.232, 21.177], [3.154, 1.03, 19.414], [-0.633, 6.226, 21.378], [1.825, 2.858, 19.125], [7.295, 8.915, 14.117], [8.542, 7.964, 19.532], [2.123, 7.965, 23.133], [6.081, 6.223, 22.759], [0.6, 1.235, 18.992], [8.747, 4.478, 21.664], [2.978, 1.425, 16.334], [4.254, 3.926, 15.625], [6.076, 2.727, 22.759], [2.088, 6.203, 21.185], [4.397, 4.54, 17.716], [1.829, 9.86, 19.056], [8.747, 7.972, 21.676], [2.082, 9.726, 21.188], [2.083, 2.714, 21.179], [2.121, 4.46, 23.139], [8.748, 0.975, 21.671], [-0.32, 0.976, 23.201], [-0.322, 4.475, 23.197], [6.079, 9.725, 22.767], [4.683, 5.752, 14.76], [0.101, 1.612, 16.242], [-0.64, 2.725, 21.381], [0.832, 9.721, 22.776], [4.932, 7.97, 23.191], [-0.639, 9.722, 21.393], [6.967, 2.642, 19.04], [2.404, 3.149, 15.403], [4.926, 4.474, 23.188], [8.401, 4.202, 14.638], [7.368, 4.482, 23.13], [7.435, 5.989, 19.118], [4.55, 0.646, 17.344], [5.948, 0.737, 18.988], [7.448, 2.093, 13.674], [0.831, 6.217, 22.77], [-0.677, 7.916, 17.813], [0.266, 9.726, 17.53], [3.491, 0.974, 21.669], [5.263, 2.66, 17.673], [4.929, 0.98, 23.192], [8.408, 0.916, 19.55], [0.859, 7.968, 19.287], [3.499, 7.969, 21.666], [-0.997, 0.917, 17.764], [4.606, 9.724, 21.382], [8.158, 9.654, 17.512], [0.831, 2.721, 22.768], [4.613, 6.219, 21.368], [3.34, 4.453, 19.527], [0.662, 3.775, 14.769], [6.336, 0.241, 13.35], [3.651, 6.576, 17.894], [7.561, 4.351, 12.366], [1.494, -0.156, 15.656], [8.038, 2.368, 17.36], [8.285, 6.489, 17.389], [2.65, 1.855, 13.71], [-0.784, 2.176, 14.043], [6.561, 3.078, 15.518], [5.944, 7.524, 19.217], [9.418, 8.608, 13.484], [-0.552, 5.496, 15.585], [5.864, 4.727, 13.705], [6.961, 8.058, 16.055], [2.378, 3.802, 17.35], [0.573, 6.367, 17.408], [0.247, 6.586, 13.644], [5.686, 5.872, 16.417], [5.662, 0.721, 15.647]]}, "notes_on_the_results": {"known_limit": "Where our DFT code holds a lanthanide's 4f shell in the core, it uses pslibrary's PAW files with an added f projector. That projector was set by agreement with VASP, so a repeat in VASP isn't wholly independent. "}, "run_times": ["melt and quench of 2 cells with the learned potential PET-MAD, 64 runs (164 atoms): 1,916 to 7,999 s each on 4 vCPUs (AMD EPYC, Intel Xeon).", "r²SCAN relaxation in VASP, 128 runs (164 atoms): 861 to 7,116 s each on 16 vCPUs (AMD EPYC, Intel Xeon).", "HSE06 single point in VASP, 4 runs (164 atoms): 1,146 to 2,007 s each on 16 vCPUs (AMD EPYC)."]}